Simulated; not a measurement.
{"formula": "TaI2Cl2", "space_group": "Immm", "property": "band gap", "method": {"name": "HSE06, without phonons or spin–orbit coupling, but for the values that name the coupling", "program": "dft", "known_error": "We have no test on such crystals, and in our tests on other compounds of early transition metals HSE06 was usually wider than the measured gap, mostly an edge of absorption, by 0.4 to 1.0 eV."}, "notes": ["HSE06's band edges were sought on its k-mesh, at points where the ground state's bands lie at or near their edges, and where its own levels pointed to a narrower gap. So a place that symmetry doesn't fix is usually taken from those bands, and is only rough.", "The change that spin–orbit coupling makes to the gap is from HSE06 made self-consistent with it.", "Coordinates of k are in the reciprocal axes of the conventional cell."], "structure": {"cell": {"a": 7.503, "b": 8.182, "c": 9.816}, "sites": [["Ta", "4e", 0.208, 0, 0], ["I", "4i", 0, 0, 0.231], ["I", "4j", 0.5, 0, 0.1936], ["Cl", "8n", 0.23, 0.2826, 0]], "relaxed_in": "r²SCAN+rVV10", "starting_structure": "a calculated one from the Materials Project"}, "values": {"band_gap_eV": 2.0, "gap_type": "indirect, but nearly direct", "valence_top_at": "near k = (0, 0, 0.33)", "conduction_bottom_at": "Γ", "least_direct_gap_eV": 2.01, "least_direct_gap_at": "Γ", "band_gap_with_spin_orbit_eV": 1.93, "gap_type_with_spin_orbit": "direct, or nearly so", "least_direct_gap_with_spin_orbit_eV": 1.93}, "ground_state": {"method": "r²SCAN+rVV10", "program": "dft", "energy_above_hull_meV_per_atom": 0, "band_gap_eV": 1.35, "band_gap_with_spin_orbit_eV": 1.29, "magnetic_order": "none"}, "notes_on_the_results": {"notes": ["At their nearest, the two edges' k-points lie 0.21 Å⁻¹ apart."]}, "run_times": {"this_property": ["HSE06 single point with band energies, 2 runs (10 atoms, bands at 2 k-points): 16 s (16 k-points) and 34 s (4×4×4 k-mesh) on 16 vCPUs (AMD EPYC).", "HSE06+SOC single point with band energies (10 atoms, 16 k-points, bands at 2 k-points): 1.8 min on 16 vCPUs (AMD EPYC).", "Together these used 42 vCPU-minutes."]}}